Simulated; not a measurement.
{"formula": "CdP4", "space_group": "P2_1/c", "property": "the gap in a hybrid that is tuned to an exact condition in this crystal", "method": {"name": "an optimally tuned hybrid, starting from the crystal as relaxed in r²SCAN", "program": "Our DFT code; Quantum ESPRESSO 7.5 and the patched development version 8.0dev_s227 for the tuning; Wannier90 4.0.3", "run_in": "an optimally tuned hybrid with spin–orbit coupling", "in_general": "It is a PBE-based variant of Wing et al.'s hybrid (arXiv:2012.03278). Exact exchange has a share 1/ε∞ at long range. At short range it is tuned until removing an electron from a valence Wannier function costs its level's depth. Elements beyond Ni bring spin–orbit coupling. On 16 simple solids' measured cells, ours missed measured gaps by 0.13 eV on average, 0.4 at worst, allowing for omitted zero-point motion. Quantum ESPRESSO gives the energies, Wannier90 the function, pydefect the images' term and our DFT code the bands. Our own scripts find the share and the function's level and spread, and take spin–orbit coupling and off-mesh edges from a simpler hybrid.", "caveats": ["With r²SCAN's permittivity in place of a hybrid's, this version's gaps lay 0.1 eV under the published method's on average in 16 solids, and 0.3 eV under at most."]}, "notes": ["The crystal as relaxed in r²SCAN was calculated, with no atom moved, in a hybrid based on PBE whose share of exact exchange changes smoothly with the distance between electrons, from one value to another, and is half-way at 1.3 Å. That distance, set by a range parameter of 0.2 per bohr, is held fixed. Quantum ESPRESSO and Wannier90 tuned the share, and our DFT code gave the bands.", "The share at short range was tuned on a Wannier function of the topmost isolated valence bands (16 per formula unit). Of the functions nearest to P, which make up 95% of the levels near the valence top, it had the highest mean level in a first trial. Its centre is 0.68 Å from P, and its spread is 2.29 Å²."], "structure": {"cell": {"a": 5.29, "b": 5.176, "c": 7.662, "beta": 99.48}, "sites": [["Cd", "2a", 0, 0, 0], ["P", "4e", 0.2622, 0.2104, 0.7517], ["P", "4e", 0.3995, 0.602, 0.1002]], "relaxed_in": "r²SCAN", "starting_structure": "a measured one from the Crystallography Open Database"}, "values": {"band_gap_by_the_optimally_tuned_hybrid_in_eV": 0.97, "excess_of_the_least_direct_gap_over_the_band_gap_by_the_optimally_tuned_hybrid_in_eV": 0.18, "tuned_share_of_exact_exchange_at_short_range_in_%": 16.3, "spread_of_the_Wannier_function_that_it's_tuned_on_in_Å²": 2.29}, "notes_on_the_results": {"notes": ["At long range the share is 8.9%, the inverse of the electronic permittivity, which by perturbation theory in r²SCAN is 11.3, the mean of the principal values 10.1, 11.8 and 12.0.", "In exact theory, taking an electron out of the highest filled level costs just that level's depth. A solid's bands are too spread out to show whether a hybrid obeys this, so it is asked of the function. In a cell of 40 atoms, with 0.20 eV added for the hole's periodic images, taking the electron out cost 0.01 eV less than the depth at a share of 17%, and 0.16 eV less than the depth at a share of 24%. A straight line through those gives the tuned share, 16.3%. An error of a tenth in the images' term would move that by 1.0 points.", "Band gap in the tuned hybrid, with spin–orbit coupling: 0.97 eV, indirect, from Γ to a point near k = (0.11, 0, −0.21). At their nearest, the two edges' k-points lie 0.20 Å⁻¹ apart. The least direct gap is 1.14 eV, at a point near k = (0.05, 0, −0.02). Without the coupling the band gap is the same. The change that the coupling makes was found on a coarser k-mesh. Here k is in the reciprocal axes of the conventional cell."]}, "run_times": {"this_calculation": ["Our DFT code, r²SCAN DFPT permittivity and Born charges with their ground state (10 atoms, 108 k-points, 576-point k-mesh for the field's response in a reduced basis, 1,344-point k-mesh for the sum of the electric susceptibility): 2.6 min on 16 vCPUs (Intel Xeon).", "pydefect, image-charge correction: 2 s on 4 vCPUs (AMD EPYC).", "Our DFT code, PBE-based global hybrid single point, 2 runs (10 atoms): 16 s (32 k-points) and 38 s (72 k-points) on 16 vCPUs (AMD EPYC).", "Our DFT code, PBE-based global hybrid single point with band energies, 2 runs (10 atoms): 35 s (32 k-points, bands at 5 k-points) and 2.0 min (72 k-points, bands at 6 k-points) on 16 vCPUs.", "Our DFT code, range-separated hybrid single point, 2 runs (10 atoms): 13 s (32 k-points) and 32 s (72 k-points) on 16 vCPUs (AMD EPYC).", "Our DFT code, r²SCAN+SOC single point with band energies (10 atoms, 60 k-points, with a search for the band edges over many further k-points): 1.9 min on 16 vCPUs (AMD EPYC).", "Our DFT code, PBE-based global hybrid+SOC single point with band energies (10 atoms, 32 k-points, bands at 2 k-points): 3.8 min on 16 vCPUs (AMD EPYC)."]}}